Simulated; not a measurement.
{"formula": "Rb3AsO3", "space_group": "P2_13", "property": "electric field gradients and quadrupole couplings", "method": {"name": "r²SCAN", "program": "dft", "known_error": "In our tests on 74 crystals, 83 quadrupole couplings of various elements lay typically 10% from the measured ones, and within 25% four times in five, though small ones can be far off."}, "notes": ["The gradients are for atoms at rest. Vzz is the tensor's principal value of largest size. A coupling is the size of eQVzz/h, for the isotope's tabulated quadrupole moment Q (Stone, IAEA, INDC(NDS)-0833, 2021). A site's number counts its element's sites in the structure's order.", "The remaining notes are on the crystal's structure and ground state.", "The gap in r²SCAN is typically 20 to 30% too narrow, by our tests."], "values": {"sites": {"Rb1": {"Vzz_1e21_V_per_m2": -0.048, "asymmetry": 0.0, "isotope": "87Rb", "quadrupole_coupling_size_MHz": 0.154, "highest_NQR_line_MHz": 0.077}, "Rb2": {"Vzz_1e21_V_per_m2": 1.24, "asymmetry": 0.0, "isotope": "87Rb", "quadrupole_coupling_size_MHz": 3.99, "highest_NQR_line_MHz": 2.0}, "Rb3": {"Vzz_1e21_V_per_m2": 4.48, "asymmetry": 0.0, "isotope": "87Rb", "quadrupole_coupling_size_MHz": 14.5, "highest_NQR_line_MHz": 7.23}, "As": {"Vzz_1e21_V_per_m2": -20.9, "asymmetry": 0.0, "Vzz_axis": "along ⟨111⟩", "isotope": "75As", "quadrupole_coupling_size_MHz": 157, "highest_NQR_line_MHz": 78.5}, "O": {"Vzz_1e21_V_per_m2": 9.48, "asymmetry": 0.1, "isotope": "17O", "quadrupole_coupling_size_MHz": 5.87, "highest_NQR_line_MHz": 1.76}}}, "structure": {"cell": {"a": 8.549}, "sites": [["Rb", "4a", 0.0231, 0.0231, 0.0231], ["Rb", "4a", 0.2759, 0.2759, 0.2759], ["Rb", "4a", 0.7811, 0.7811, 0.7811], ["As", "4a", 0.5022, 0.5022, 0.5022], ["O", "12b", 0.0053, 0.2, 0.4561]], "relaxed_in": "r²SCAN", "starting_structure": "a guess, made by putting other elements into another crystal's structure, and relaxing or resizing it with learned potentials"}, "ground_state": {"method": "r²SCAN", "program": "dft", "energy_above_hull_meV_per_atom": 0, "magnetic_order": "none"}, "notes_on_the_results": {"notes": ["Among the atoms of As, Vzz lies along 4 different directions.", "By Löwdin's projections, As's p orbital along the axis of Vzz holds 1.13 electrons, and the two across it 0.66 each on average. These counts move charge from anions to cations, so they compare only between sites with like neighbours, and to about 0.03 electron. In our tests such counts followed large changes of a gradient, but not always those of about 10%."]}, "run_times": {"this_property": ["r²SCAN single point with electric field gradients (28 atoms, 54 k-points): 35 s on 4 vCPUs (Intel Xeon).", "r²SCAN single point (28 atoms, 54 k-points): 51 s on 4 vCPUs (Intel Xeon).", "Together these used 5.7 vCPU-minutes."]}}